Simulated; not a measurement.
{"material": "GaN with Ca on 4.17% of the cation sites and Si on 4.17% of the cation sites, stress-free", "wanted": "its permittivity, stiffness and piezoelectric constants", "series": ["Wurtzites with 2 Ca on cation sites and 2 Si on cation sites, in a cell of 48 formula units, stress-free: the host changes", "GaN with 2 X on cation sites and 2 Si on cation sites, in a cell of 48 formula units, stress-free: the element X changes", "GaN with 2 Ca on cation sites and 2 X on cation sites, in a cell of 48 formula units, stress-free: the element X changes", "GaN with n Ca on cation sites and n Si on cation sites, in a cell of 48 formula units, stress-free: the number n changes"], "method": "Plane-wave PAW DFT in our DFT code, at 0 K, in a neutral periodic cell of 48 formula units, Ga44Ca2Si2N48, with a smooth cutoff centred at 570 eV (510 in HSE06). Structures were searched with the learned potential PET-MAD, and relaxed on the forces of r²SCAN+rVV10. The cations are in one fixed quasi-random arrangement. The cell's a and c are relaxed, and it keeps its hexagonal shape. Values in r²SCAN, PBEsol, LDA and HSE06 are each relaxed again in that functional, on its own lattice. Gaps are between the last filled and the first empty level on four k-points that include Γ, after a search for lower electronic states. Optical permittivities and Born charges are by perturbation theory, on k-points that our DFT code refines. The ions' harmonic response, the stiffness and the Berry phases are by finite differences on a shifted 2×2×2 k-mesh, and in HSE06 on those four points.", "definitions": "Permittivities are relative and at fixed strain, stiffnesses are at fixed field, and piezoelectric constants are the proper ones. All are those of one domain, with no part from moving walls, hopping defects or a change of phase. Axis 3 is c, from a cation to the anion that it bonds along c, and the tensors are averaged about it. d33f = e33/C33 and e31f = e31 − e33·C13/C33 are a clamped film's, kt² = e33²/(e33² + ε₀·ε33·C33), and the sound speed is the longitudinal one at open circuit. The effective polar frequency is that at which one vibration with all the Born charges' strength would give the ions' part of the permittivity. The shifts are means along axis 3, for a field or a strain along it, and linearity is tested only there. Coordinations are Hoppe's effective ones.", "known_errors": ["Mean errors of r²SCAN+rVV10 against measurements at room temperature, with marks that were set beforehand: undoped wurtzites' stiffness, 5% on 15 values (mark 10%); undoped wurtzites' piezoelectric constants, 17% on 6 values (mark 20%); undoped wurtzites' static permittivity, 8% on 5 values (mark 15%); d33 in wurtzite alloys other than AlScN, 57% on 4 values (mark 30%), which misses; their gain in d33, 37% on 6 changes with doping (mark 50%); wurtzites' optical permittivity, 12% on 11 values (mark 10%) and 37% on 5 changes with doping (mark 50%), which misses.", "For GaN alone, the sizes were off by these amounts: static permittivity +0 to +1% (2 values); stiffness −2 to +5% (5 values); optical permittivity +1% (1 value).", "Most alloys' measured values are films' or resonators', and laboratories differ by up to about half, so that error may not all be the method's. Strained films, GaN's piezoelectric constants and hosts other than AlN, GaN and ZnO weren't checked against measurements.", "Against denser k-meshes, in three alloys, the semilocal permittivities, stiffnesses and e33 moved by 0.2% at most, and the shears' e by under 2%.", "In 8 polar cells VASP, along our DFT code's patterns of shifts, differed on average by 12.6% in the ions' part of ε33, 1.2% in e33 and 0.3% in C33.", "In 12 nitride alloys, the standard deviation between two or three quasi-random arrangements was 0 to 8% in e33, 1 to 12% in d33f and 0 to 5% in ε33."], "phases": {"wurtzite": {"static_permittivity_33": {"r²SCAN+rVV10": 10.69, "r²SCAN": 10.78, "PBEsol": 11.35, "LDA": 10.88, "HSE06": 10.43}, "static_permittivity_11": {"r²SCAN+rVV10": 9.72, "r²SCAN": 9.79, "PBEsol": 10.3, "LDA": 9.9, "HSE06": 9.44}, "optical_permittivity_33": {"r²SCAN+rVV10": 5.52, "r²SCAN": 5.51, "PBEsol": 6.0, "LDA": 5.81, "HSE06": 5.19}, "optical_permittivity_11": {"r²SCAN+rVV10": 5.37, "r²SCAN": 5.36, "PBEsol": 5.83, "LDA": 5.65, "HSE06": 5.07}, "e33_C_per_m2": {"r²SCAN+rVV10": 0.81, "r²SCAN": 0.75, "PBEsol": 0.78, "LDA": 0.84, "HSE06": 0.79}, "e31_C_per_m2": {"r²SCAN+rVV10": -0.44, "r²SCAN": -0.4, "PBEsol": -0.42, "LDA": -0.46, "HSE06": -0.41}, "e15_C_per_m2": {"r²SCAN+rVV10": -0.33, "r²SCAN": -0.3, "PBEsol": -0.31, "LDA": -0.34, "HSE06": -0.31}, "d33_pm_per_V": {"r²SCAN+rVV10": 3.0, "r²SCAN": 2.8, "PBEsol": 3.1, "LDA": 3.1, "HSE06": 2.9}, "d31_pm_per_V": {"r²SCAN+rVV10": -1.6, "r²SCAN": -1.4, "PBEsol": -1.6, "LDA": -1.6, "HSE06": -1.5}, "d15_pm_per_V": {"r²SCAN+rVV10": -3.6, "r²SCAN": -3.3, "PBEsol": -3.6, "LDA": -3.8, "HSE06": -3.3}, "d33f_pm_per_V": {"r²SCAN+rVV10": 2.16, "r²SCAN": 2.03, "PBEsol": 2.19, "LDA": 2.21, "HSE06": 2.12}, "e31f_C_per_m2": {"r²SCAN+rVV10": -0.66, "r²SCAN": -0.6, "PBEsol": -0.64, "LDA": -0.69, "HSE06": -0.63}, "thickness_coupling_kt2_percent": {"r²SCAN+rVV10": 1.8, "r²SCAN": 1.6, "PBEsol": 1.7, "LDA": 1.9, "HSE06": 1.8}, "C33_GPa": {"r²SCAN+rVV10": 376, "r²SCAN": 372, "PBEsol": 356, "LDA": 380, "HSE06": 375}, "C11_GPa": {"r²SCAN+rVV10": 344, "r²SCAN": 341, "PBEsol": 325, "LDA": 345, "HSE06": 347}, "C12_GPa": {"r²SCAN+rVV10": 134, "r²SCAN": 129, "PBEsol": 125, "LDA": 136, "HSE06": 130}, "C13_GPa": {"r²SCAN+rVV10": 103, "r²SCAN": 99, "PBEsol": 97, "LDA": 106, "HSE06": 101}, "C44_GPa": {"r²SCAN+rVV10": 91, "r²SCAN": 92, "PBEsol": 86, "LDA": 90, "HSE06": 95}, "sound_speed_along_c_km_per_s": {"r²SCAN+rVV10": 8.08, "r²SCAN": 8.05, "PBEsol": 7.87, "LDA": 8.03, "HSE06": 8.09}, "gap_eV": {"r²SCAN+rVV10": 2.29, "r²SCAN": 2.29, "PBEsol": 1.82, "LDA": 2.05, "HSE06": 3.19}, "lattice_constants_A": {"r²SCAN+rVV10": [3.189, 5.188], "r²SCAN": [3.196, 5.198], "PBEsol": [3.194, 5.198], "LDA": [3.164, 5.153], "HSE06": [3.197, 5.191]}, "what_explains_them_in_r²SCAN+rVV10": {"c_over_a": 1.627, "mean_u": 0.377, "least_and_most_buckling_of_a_column_A": [0.46, 0.76], "volume_per_cation_site_A3": 22.84, "density_g_per_cm3": 5.871, "by_element": {"Ga": {"coordination": 4.0, "bond_A": 1.945, "bader_charge_e": 1.66, "born_charge_11_33_e": [2.64, 2.77], "shift_against_N_pm_per_MV_per_cm": 0.24, "shift_against_N_pm_per_percent_of_strain": 0.79}, "Ca": {"coordination": 4.0, "bond_A": 2.229, "bader_charge_e": 1.44, "born_charge_11_33_e": [2.17, 2.3], "shift_against_N_pm_per_MV_per_cm": 0.24, "shift_against_N_pm_per_percent_of_strain": 2.74}, "Si": {"coordination": 4.0, "bond_A": 1.777, "bader_charge_e": 3.14, "born_charge_11_33_e": [3.14, 3.2], "shift_against_N_pm_per_MV_per_cm": 0.14, "shift_against_N_pm_per_percent_of_strain": 0.5}, "N": {"coordination": 3.8, "bond_A": 1.937, "bader_charge_e": -1.72, "born_charge_11_33_e": [-2.64, -2.77]}}, "largest_shear_stress_that_the_held_shape_leaves_GPa": 0.3, "effective_polar_frequency_11_33_per_cm": [551, 529], "ions'_part_of_the_permittivity_33": {"linear": 5.17, "between fields of ±1 MV/cm": 5.17}, "with_the_ions_clamped": {"e33_C_per_m2": -0.84, "C33_GPa": 452}, "ions'_part_of_e33_C_per_m2": {"linear": 1.66, "between strains of ±0.5%": 1.66}}}}, "changes": {"from": "GaN, stress-free", "the wurtzite phase's static permittivity along c": {"r²SCAN+rVV10": 0.15, "r²SCAN": 0.15, "PBEsol": 0.16, "LDA": 0.18, "HSE06": 0.15, "methods_agree_on_the_sign": "yes"}, "the wurtzite phase's e33, in C/m²": {"r²SCAN+rVV10": 0.02, "r²SCAN": 0.02, "PBEsol": 0.03, "LDA": 0.03, "HSE06": 0.02, "methods_agree_on_the_sign": "yes"}, "the wurtzite phase's d33 with its plane clamped, in pm/V": {"r²SCAN+rVV10": 0.2, "r²SCAN": 0.21, "PBEsol": 0.23, "LDA": 0.23, "HSE06": 0.2, "methods_agree_on_the_sign": "yes"}, "the wurtzite phase's thickness coupling kt², in %": {"r²SCAN+rVV10": 0.2, "r²SCAN": 0.2, "PBEsol": 0.2, "LDA": 0.2, "HSE06": 0.2, "methods_agree_on_the_sign": "yes"}, "the wurtzite phase's C33, in GPa": {"r²SCAN+rVV10": -28, "r²SCAN": -27, "PBEsol": -26, "LDA": -29, "HSE06": -26, "methods_agree_on_the_sign": "yes"}}, "r²SCAN+rVV10_structure_of_the_wurtzite_phase": {"cell_A": [[9.566, 0.0, 0.0], [0.0, 11.046, 0.0], [0.0, 0.0, 10.376]], "fractional_positions": {"Ga": "0.9990 0.0006 0.0011; 0.1665 0.2511 0.9984; 0.9994 0.1672 0.2500; 0.1666 0.4165 0.2502; 0.0004 0.9992 0.4998; 0.1682 0.2556 0.4997; 0.0004 0.1676 0.7493; 0.1648 0.4178 0.7460; 0.0012 0.4991 0.9984; 0.1667 0.7481 0.9996; 0.9995 0.6645 0.2512; 0.1638 0.9148 0.2491; 0.9974 0.5003 0.5027; 0.1609 0.7476 0.5010; 0.9984 0.6658 0.7495; 0.1635 0.9160 0.7563; 0.3336 0.9988 0.9997; 0.5025 0.2509 0.0046; 0.3331 0.1702 0.2465; 0.4976 0.4195 0.2515; 0.4973 0.2512 0.4982; 0.3338 0.1615 0.7549; 0.3344 0.4996 0.0029; 0.5024 0.7462 0.9989; 0.3336 0.6648 0.2508; 0.5054 0.9145 0.2490; 0.5038 0.7465 0.4980; 0.3299 0.6697 0.7453; 0.5004 0.9143 0.7548; 0.6680 0.9998 0.9999; 0.8329 0.2493 0.9986; 0.6678 0.1665 0.2512; 0.8354 0.4167 0.2501; 0.6675 0.9981 0.5011; 0.8328 0.2482 0.5012; 0.6657 0.1616 0.7482; 0.8339 0.4174 0.7494; 0.6682 0.5015 0.0036; 0.8323 0.7496 0.9997; 0.8316 0.9178 0.2523; 0.6710 0.5027 0.4971; 0.8344 0.7527 0.4978; 0.6715 0.6686 0.7478; 0.8358 0.9170 0.7501", "Ca": "0.3346 0.0038 0.5004; 0.4975 0.4173 0.7453", "Si": "0.3268 0.5051 0.4981; 0.6680 0.6665 0.2508", "N": "0.9971 0.9998 0.1882; 0.1638 0.2517 0.1859; 0.0019 0.1689 0.4388; 0.1747 0.4284 0.4401; 0.0007 0.0017 0.6890; 0.1683 0.2504 0.6886; 0.0002 0.1669 0.9378; 0.1691 0.4181 0.9350; 0.0005 0.4996 0.1874; 0.1672 0.7468 0.1878; 0.9959 0.6631 0.4380; 0.1475 0.9038 0.4306; 0.9994 0.4992 0.6894; 0.1625 0.7518 0.6892; 0.9986 0.6662 0.9393; 0.1639 0.9148 0.9451; 0.3350 0.9978 0.1914; 0.5041 0.2528 0.1927; 0.3308 0.1924 0.4258; 0.4866 0.4304 0.4469; 0.3312 0.9942 0.7157; 0.4986 0.2264 0.6793; 0.3348 0.1682 0.9446; 0.5028 0.4182 0.9616; 0.3311 0.5007 0.1906; 0.5135 0.7392 0.1921; 0.3324 0.6568 0.4403; 0.5203 0.9031 0.4301; 0.3097 0.5130 0.6631; 0.5014 0.7475 0.6862; 0.3343 0.6653 0.9359; 0.5026 0.9128 0.9448; 0.6685 0.0008 0.1869; 0.8324 0.2516 0.1874; 0.6661 0.1670 0.4381; 0.8342 0.4138 0.4364; 0.6682 0.9946 0.6898; 0.8322 0.2497 0.6892; 0.6666 0.1658 0.9378; 0.8330 0.4169 0.9398; 0.6687 0.5139 0.1980; 0.8202 0.7435 0.1933; 0.6703 0.6656 0.4216; 0.8339 0.9185 0.4386; 0.6882 0.5119 0.6774; 0.8359 0.7530 0.6857; 0.6686 0.6658 0.9367; 0.8342 0.9153 0.9395"}}, "run_times": ["one phase's search with PET-MAD, and its r²SCAN+rVV10 relaxations in our DFT code, 2 runs (96 atoms): 159 to 175 s each on 8 vCPUs (AMD EPYC).", "r²SCAN+rVV10 relaxations and responses to fields and strains, for 1 phase, in our DFT code (96 atoms): 115 s on one H200.", "the phases relaxed again in r²SCAN, in our DFT code, with steps from PET-MAD (96 atoms): 89 s on 8 vCPUs (AMD EPYC).", "r²SCAN relaxations and responses to fields and strains, for 1 phase, in our DFT code (96 atoms): 71 s on one H200.", "the phases relaxed again in PBEsol, in our DFT code, with steps from PET-MAD (96 atoms): 41 s on 8 vCPUs (AMD EPYC).", "PBEsol relaxations and responses to fields and strains, for 1 phase, in our DFT code (96 atoms): 87 s on one H200.", "the phases relaxed again in LDA, in our DFT code, with steps from PET-MAD (96 atoms): 64 s on 8 vCPUs (AMD EPYC).", "LDA relaxations and responses to fields and strains, for 1 phase, in our DFT code (96 atoms): 63 s on one H200.", "HSE06 relaxations and responses to fields and strains, for 1 phase, in our DFT code (96 atoms): 212 s on one H200."]}